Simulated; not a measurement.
{"formula": "CuAgZn6", "space_group": "P-6m2", "property": "Bader charges", "method": {"name": "r²SCAN, with Bader's analysis of the density", "program": "our DFT code", "known_error": "In our tests on over 100 crystals, our DFT code's and VASP's mean charges of an element differed by 0.01 e in the median, and by about 0.3 e at most, in perchlorates, where our DFT code's match a calculation with all the electrons."}, "notes": ["A Bader charge is not an oxidation state: in a salt it's usually smaller, and in an alloy it also counts how the atoms share the space.", "Our own script averages the atoms' charges, and gives any maximum of the density on a bond between two like atoms of a non-metal or metalloid to those atoms.", "Electrons between the atoms, as in an electride, count as an atom's unless the density has a maximum there."], "structure": {"cell": {"a": 5.465, "c": 4.325}, "sites": [["Cu", "1a", 0, 0, 0], ["Ag", "1d", "1/3", "2/3", 0.5], ["Zn", "3j", 0.5037, 0.4963, 0], ["Zn", "3k", 0.8378, 0.1622, 0.5]], "relaxed_in": "r²SCAN", "starting_structure": "a calculated one from the Open Quantum Materials Database"}, "values": {"mean_charges_e": {"Cu": -0.18, "Ag": -0.41, "Zn": 0.1}, "mean_basin_volumes_Å3": {"Cu": 13.8, "Ag": 17.2, "Zn": 13.5}}, "ground_state": {"method": "r²SCAN", "program": "our DFT code", "energy_above_hull_meV_per_atom": 17, "magnetic_order": "none"}, "run_times": {"this_property": ["Our DFT code, r²SCAN single point with Bader charges (8 atoms, 972 k-points): 27 s on 4 vCPUs (AMD EPYC)."]}}